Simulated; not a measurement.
{"material": "amorphous WO₃", "defect": "Ta in place of W", "method": "These results are calculated by density functional theory, in the hybrid HSE06 unless a key names another functional. The film is modelled by 6 periodic cells, with no surface, which were chosen from 7 for a low energy and a wide gap. First the learned potential PET-MAD-S 1.6 quenched them from the melt at about 70 K/ps, with springs to keep hot anions from pairing. r²SCAN then aged each by keeping whichever of over 100 local disturbances lowered it, and r²SCAN+rVV10 relaxed it to zero stress. Plain r²SCAN then relaxed its atoms once more. Each site is a random W atom of a cell. The film only relaxes about the defect, and isn't melted or annealed with it, so an impurity that was there during growth may be bonded otherwise. Our plane-wave PAW DFT code relaxed each charge at fixed volume and spin, first in r²SCAN (500 eV) from distorted starts and from the neighbouring charges' structures, and then in HSE06 (450 eV) from the best of those, at Γ. Spin–orbit coupling and zero-point motion are left out. Charged cells have Kumagai and Oba's correction, and vertical levels that of Gake et al., both in our own code, with the film's dielectric constants from perturbation theory in r²SCAN, at Γ in one to three of its cells.", "known_error": "In our tests, mostly on vacancies, H and main-group guests in oxides and nitrides, a site's thermodynamic level in HSE06 moved by 0.05 eV in VASP at the same structures (root mean square), by 0.2 in a cell four times as large, and by 0.2 with 60% more starts, which moved a mean of six sites by 0.1. Most hardly moved, and a few by 1 eV or more. Those starts moved HSE06's vertical levels by 0.4 eV, and formation energies in both HSE06 and r²SCAN by 0.2, apart from two sites in Si₃N₄. Where we compared them, HSE06's gaps of such cells lay from about 1.5 eV under measured ones (SiO₂ and AlN) to about 1 over (Nb₂O₅), so whether a level near an edge is in a real film's gap isn't settled.", "check_against_measurements": "In HSE06, eleven vertical levels in amorphous oxides were 0.9 eV from measured absorption, photoemission and detrapping energies (root mean square), which misses our bar of 0.6, though an absorption also has the attraction that these leave out. The error in a change was 1.2 eV, against 2.1 for predicting none. HSE06's thermodynamic levels in two silicate glasses failed against redox potentials in melts: under 80% of pairs were in order, and changes were worse than predicting none. A melt compensates each charge and these cells don't, and the errors follow the defect's charge, by about 1 eV for each unit.", "definitions": "A level is the Fermi level at which two relaxed charges are equal in energy, whatever barrier lies between them. A vertical level keeps the atoms of its first charge, and has no attraction between electron and hole. Each method's edges are its own highest filled and lowest empty levels of the same cell with nothing added. They can be tail states, and they and the film's own traps can lie on the miscoordinated atoms that a fast quench leaves. U is the level at which a charge gains an electron less that at which it loses one. It is given only at sites where every carrier is on or beside the defect, and the spin on the Ta changes in both steps with no bond between anions made or broken, so its mean needn't be the difference of the mean levels. A carrier counts as spread if under about half of it lies in a sphere of 15 atoms' volume. So small a cell can't hold a shallow, hydrogen-like state. A state with no unpaired electron is spin-restricted. Each method has its own state of each charge, which is the lowest that it found, except that one with a spread carrier has to be 0.7 eV lower to count, and one with a carrier trapped elsewhere 0.5 eV. Charges that weren't tried can be lower, as the film itself can trap further carriers. A bond is any contact within 0.45 Å of the covalent radii's sum that no third atom bridges at over 80°. Formation energies have the Fermi level at the method's own valence edge, and exchange atoms with bcc Ta and bcc W. They leave out what the glass itself gained, where undoing the defect shows a gain. If the Ta held all the change, its formal valence would be the charge plus 6. An atom's spin or share is that in its Voronoi cell.", "charges_tried": ["0", "−1", "−2", "−3"], "site": "5 of 6", "place_angstrom": [4.94, 8.34, 6.91], "bonds_of_the_W_that_was_there_in_r2scan": "O at 1.77, O at 1.85, O at 1.89, O at 1.90, O at 2.08, O at 2.09 Å", "the_host_cells_atoms_by_number_of_bonds_in_r2scan": {"O": {"1": 19, "2": 59, "3": 2, "4": 1}, "W": {"4": 2, "5": 11, "6": 14}}, "structure_before_relaxing_made_from_the_r2scan_host": {"lattice_angstrom": [[13.374, -1.443, -0.63], [-1.447, 11.248, -0.849], [-0.595, -0.816, 14.211]], "positions_angstrom": {"O1": [7.93, -0.95, 10.58], "O2": [1.66, 8.28, 4.82], "O3": [2.89, 4.2, 7.18], "O4": [11.06, 7.32, 10.98], "O5": [3.67, 4.47, -1.03], "O6": [5.8, 1.0, 13.65], "O7": [8.21, 0.71, 8.37], "O8": [-0.3, 8.32, -0.33], "O9": [2.09, 5.77, 5.51], "O10": [-0.54, 13.14, 4.36], "O11": [12.19, 4.43, -0.32], "O12": [3.42, 1.21, 6.12], "O13": [3.46, 5.69, 9.43], "O14": [5.84, 3.75, 13.63], "O15": [7.84, 7.04, 8.69], "O16": [6.9, 5.35, 4.56], "O17": [5.08, 8.54, 5.08], "O18": [1.64, 6.69, -0.65], "O19": [-0.4, 6.8, 5.9], "O20": [3.27, 6.13, 12.15], "O21": [5.88, 5.68, 10.24], "O22": [7.92, 1.1, 1.67], "O23": [0.51, 3.39, 12.7], "O24": [0.62, 9.84, 10.34], "O25": [-3.66, 6.85, 10.05], "O26": [6.2, 7.37, 2.68], "O27": [7.21, 4.53, 8.21], "O28": [2.78, 0.08, 9.19], "O29": [3.03, 1.44, 2.77], "O30": [1.18, 8.39, 12.4], "O31": [1.45, 4.8, 10.67], "O32": [3.33, 8.43, 0.15], "O33": [3.04, 2.9, 9.39], "O34": [4.44, 5.93, 4.45], "O35": [-1.07, 6.34, 11.54], "O36": [5.82, 9.74, 0.2], "O37": [1.35, 10.52, 0.43], "O38": [5.23, 7.59, 11.85], "O39": [3.17, 3.33, 4.43], "O40": [10.3, -0.29, 13.79], "O41": [6.89, 9.04, 7.17], "O42": [3.28, 7.71, 6.97], "O43": [6.28, 10.46, 12.46], "O44": [9.88, 5.69, 12.91], "O45": [1.31, 8.28, 1.88], "O46": [0.8, 8.83, 7.28], "O47": [7.24, 1.49, 10.84], "O48": [0.71, 10.76, 3.5], "O49": [3.08, -0.27, 13.44], "O50": [-1.12, 8.32, 9.1], "O51": [8.71, 9.03, 11.07], "O52": [9.65, 8.48, 6.99], "O53": [9.69, 0.83, 11.44], "O54": [10.35, 3.34, 11.51], "O55": [5.14, 7.86, 8.94], "O56": [5.92, 6.74, 6.68], "O57": [3.69, 9.47, 12.51], "O58": [5.3, 1.23, 9.15], "O59": [9.88, 8.29, 13.41], "O60": [4.44, -0.23, 11.14], "O61": [8.25, 2.56, 13.21], "O62": [5.25, 0.45, 1.33], "O63": [0.55, 3.44, 8.47], "O64": [4.39, 2.77, 0.71], "O65": [1.24, 6.07, 7.99], "O66": [1.91, 1.93, 0.27], "O67": [0.2, -0.36, 9.06], "O68": [4.63, 2.32, 11.52], "O69": [2.16, 1.4, 11.48], "O70": [-0.5, 0.79, 12.27], "O71": [8.54, 5.88, 6.47], "O72": [5.73, 7.0, 0.08], "O73": [8.07, 6.54, 11.33], "O74": [2.95, 8.22, 10.38], "O75": [3.34, 9.81, 3.1], "O76": [7.71, 7.84, 4.97], "O77": [8.01, 3.16, 5.9], "O78": [7.95, 3.98, 10.74], "O79": [5.28, 4.11, 6.17], "O80": [11.86, 4.17, 8.28], "O81": [4.6, 10.06, 7.61], "W82": [3.67, 4.66, 5.5], "W83": [8.65, 2.47, 11.57], "W84": [4.74, 2.51, 13.33], "W85": [8.14, 7.74, 6.88], "W86": [-2.12, 6.05, 13.2], "W87": [11.49, 5.44, 9.33], "W88": [2.47, 1.43, 4.72], "W89": [1.18, 7.13, 6.41], "W90": [7.0, 0.33, 0.49], "W91": [0.9, 1.63, 12.73], "W92": [4.37, 6.98, 10.23], "W93": [9.6, 7.51, 11.92], "W94": [9.35, -0.67, 12.45], "W95": [2.31, 9.73, 11.35], "W96": [3.53, 1.15, 1.07], "W97": [1.75, 9.27, 3.33], "W98": [6.15, 7.06, 4.34], "W99": [7.21, 4.58, 6.31], "W100": [3.75, 1.37, 10.01], "W101": [1.88, 4.44, 8.73], "W102": [7.6, 5.56, 9.77], "W103": [1.95, 4.88, 12.42], "W104": [5.0, 8.32, -0.67], "W105": [-0.01, 9.82, 8.62], "W106": [1.42, 8.78, -0.11], "W107": [7.07, 0.12, 9.47], "Ta108": [4.94, 8.34, 6.91]}}, "gap_in_hse06_ev": 3.59, "gap_in_r2scan_ev": 2.62, "levels": [{"charges": "0/−1", "above_valence_edge_in_hse06_ev": 1.3, "below_conduction_edge_in_hse06_ev": 2.29, "above_valence_edge_in_r2scan_ev": 0.52, "notes_on_hse06": ["Here the spin changes on the atoms beside the Ta, and hardly on the Ta itself."]}, {"charges": "−1/−2", "above_valence_edge_in_hse06_ev": 3.06, "below_conduction_edge_in_hse06_ev": 0.53, "above_valence_edge_in_r2scan_ev": 2.46, "notes_on_hse06": ["Here a carrier lies mainly on the film's atoms beyond the defect's first neighbours at charge −2, in a trap that the film has anyway or that the defect made."]}, {"charges": "−2/−3", "above_valence_edge_in_hse06_ev": 3.41, "below_conduction_edge_in_hse06_ev": 0.18, "above_valence_edge_in_r2scan_ev": 2.77, "notes_on_hse06": ["Here a carrier lies mainly on the film's atoms beyond the defect's first neighbours at charge −2 and −3, in a trap that the film has anyway or that the defect made."]}], "vertical_levels": [{"from_charge": "0", "to_charge": "−1", "above_valence_edge_in_hse06_ev": 3.26, "below_conduction_edge_in_hse06_ev": 0.33}, {"from_charge": "−1", "to_charge": "0", "above_valence_edge_in_hse06_ev": -0.05, "below_conduction_edge_in_hse06_ev": 3.64, "notes_on_hse06": ["Here it lies within the valence band."]}], "gained_by_the_glass_itself_in_hse06_ev": 0.13, "states_in_hse06": [{"charge": "0", "unpaired_electrons": 1, "carriers": "on or beside the defect", "lowest_of_the_charges_tried_at_fermi_levels": "below 1.30 eV", "formation_energy_in_r2scan_ev": -0.44, "bonds_of_the_added_Ta": "O at 1.82, O at 1.89, O at 1.93, O at 2.07, O at 2.07, O at 2.13 Å", "atoms_with_most_spin": [{"atom": "O56", "spin": 0.5, "from_the_added_atom_angstrom": 2.1, "bonds": "Ta at 2.07, W at 2.37, W at 2.39, W at 2.61 Å"}, {"atom": "O41", "spin": 0.5, "from_the_added_atom_angstrom": 2.1, "bonds": "W at 1.88, Ta at 2.13 Å"}], "other_minima": [{"uncorrected_energy_over_this_in_hse06_ev": 0.33, "unpaired_electrons": 1}, {"uncorrected_energy_over_this_in_hse06_ev": 0.65, "unpaired_electrons": 1}], "unpaired_electrons_tried_in_either_method": [1], "starts": {"HSE06": 4, "r²SCAN": 9}, "largest_force_ev_per_angstrom": 0.018, "relaxed_positions_of_atoms_that_moved_over_0.15_angstrom": {"O1": [7.72, -0.85, 10.24], "O2": [1.38, 8.14, 4.73], "O3": [3.13, 4.26, 7.31], "O4": [10.7, 8.36, 12.99], "O6": [5.72, 1.03, 13.83], "O7": [8.43, 0.6, 8.04], "O9": [2.11, 5.62, 5.55], "O10": [-0.71, 13.12, 4.27], "O11": [12.08, 4.54, -0.25], "O12": [3.1, 1.01, 6.18], "O13": [3.78, 5.69, 9.58], "O14": [5.62, 3.76, 13.86], "O15": [8.35, 7.17, 8.21], "O16": [6.87, 5.22, 4.43], "O17": [5.11, 8.4, 4.69], "O19": [-0.34, 6.63, 6.12], "O20": [3.27, 6.08, 12.37], "O21": [6.35, 6.31, 9.94], "O22": [7.68, 1.1, 1.98], "O25": [-3.43, 6.67, 9.61], "O26": [5.99, 7.01, 2.42], "O27": [7.42, 4.72, 8.02], "O29": [2.85, 1.38, 2.77], "O34": [4.42, 5.76, 4.43], "O35": [-1.22, 6.48, 11.56], "O39": [3.18, 3.16, 4.57], "O40": [10.42, 0.18, 14.13], "O41": [6.99, 8.84, 6.73], "O42": [3.23, 7.76, 6.65], "O43": [6.31, 10.73, 12.77], "O44": [9.81, 5.8, 13.03], "O47": [7.4, 1.78, 10.27], "O48": [0.47, 10.69, 3.45], "O50": [-0.91, 8.13, 9.1], "O51": [8.56, 9.3, 11.53], "O52": [9.81, 8.51, 6.16], "O53": [9.48, 0.96, 11.62], "O55": [5.03, 8.06, 8.63], "O56": [6.13, 6.85, 6.45], "O59": [8.09, 7.84, 13.81], "O61": [7.83, 2.79, 12.87], "O62": [5.1, 0.43, 1.4], "O63": [0.76, 3.48, 8.39], "O64": [4.22, 2.72, 0.75], "O65": [1.5, 6.12, 8.08], "O67": [0.16, -0.6, 9.09], "O71": [8.72, 5.82, 6.06], "O72": [5.89, 7.12, -0.05], "O73": [8.86, 6.82, 10.82], "O75": [3.12, 9.82, 3.26], "O76": [7.75, 7.69, 4.48], "O78": [8.05, 4.31, 10.57], "O80": [12.24, 3.84, 8.34], "O81": [4.68, 10.31, 7.1], "W83": [8.53, 2.72, 11.35], "W85": [8.37, 7.65, 6.29], "W86": [-2.22, 6.15, 13.27], "W87": [11.7, 5.21, 9.16], "W88": [2.28, 1.33, 4.73], "W90": [6.89, 0.36, 0.71], "W92": [4.55, 7.17, 10.05], "W93": [9.2, 7.7, 12.53], "W94": [9.41, -0.33, 12.88], "W96": [3.37, 1.1, 1.08], "W97": [1.55, 9.22, 3.33], "W98": [6.09, 6.92, 4.08], "W99": [7.29, 4.54, 6.16], "W101": [2.04, 4.48, 8.81], "W102": [8.01, 5.9, 9.45], "W107": [7.14, 0.25, 9.07], "Ta108": [4.89, 8.5, 6.61]}}, {"charge": "−1", "unpaired_electrons": 0, "lowest_of_the_charges_tried_at_fermi_levels": "above 1.30 eV and below 3.06 eV", "formation_energy_in_r2scan_ev": 0.08, "correction_included_in_hse06_ev": 0.04, "bonds_of_the_added_Ta": "O at 1.84, O at 1.92, O at 1.96, O at 1.98, O at 2.10, O at 2.13 Å", "other_minima": [{"uncorrected_energy_over_this_in_hse06_ev": 0.07, "unpaired_electrons": 0}], "unpaired_electrons_tried_in_either_method": [0], "starts": {"HSE06": 2, "r²SCAN": 8}, "largest_force_ev_per_angstrom": 0.037, "relaxed_positions_of_atoms_that_moved_over_0.15_angstrom": {"O3": [3.14, 4.28, 7.25], "O4": [10.61, 8.31, 12.87], "O6": [5.74, 1.01, 13.81], "O12": [3.24, 1.1, 6.13], "O13": [3.76, 5.63, 9.6], "O14": [5.68, 3.74, 13.83], "O15": [8.14, 7.14, 8.38], "O16": [6.88, 5.37, 4.35], "O17": [5.07, 8.53, 4.89], "O19": [-0.26, 6.76, 6.1], "O20": [3.29, 6.09, 12.33], "O21": [6.31, 6.03, 10.17], "O22": [7.77, 1.07, 1.88], "O24": [0.71, 9.7, 10.33], "O25": [-3.49, 6.64, 9.49], "O26": [5.99, 7.37, 2.54], "O27": [7.3, 4.69, 8.0], "O29": [2.87, 1.38, 2.74], "O35": [-1.34, 6.62, 11.54], "O40": [10.27, -0.19, 13.92], "O41": [7.02, 9.11, 6.92], "O43": [6.21, 10.6, 12.63], "O44": [9.79, 5.74, 13.15], "O50": [-1.0, 8.23, 9.07], "O51": [8.45, 9.06, 11.31], "O52": [9.73, 8.6, 6.48], "O53": [9.58, 0.94, 11.61], "O56": [6.07, 6.77, 6.45], "O59": [7.98, 7.77, 13.71], "O61": [8.05, 2.91, 13.06], "O63": [0.79, 3.49, 8.36], "O64": [4.24, 2.72, 0.75], "O65": [1.5, 6.13, 8.09], "O71": [8.65, 5.95, 6.16], "O73": [8.88, 6.54, 10.85], "O74": [3.11, 8.19, 10.42], "O76": [7.72, 7.87, 4.65], "O77": [8.11, 3.26, 5.71], "O78": [8.09, 4.05, 10.45], "O79": [5.39, 4.08, 6.04], "O80": [12.29, 3.93, 8.38], "O81": [4.72, 10.18, 7.57], "W83": [8.57, 2.61, 11.49], "W85": [8.23, 7.85, 6.52], "W86": [-2.24, 6.14, 13.29], "W87": [11.63, 5.28, 9.14], "W89": [1.36, 7.1, 6.43], "W90": [6.91, 0.31, 0.66], "W92": [4.59, 7.05, 10.19], "W93": [9.13, 7.57, 12.46], "W94": [9.27, -0.56, 12.62], "W98": [6.1, 7.1, 4.19], "W99": [7.31, 4.69, 6.08], "W101": [2.08, 4.49, 8.76], "W102": [7.92, 5.7, 9.46]}}, {"charge": "−2", "unpaired_electrons": 1, "carriers": "some trapped elsewhere in the film", "lowest_of_the_charges_tried_at_fermi_levels": "above 3.06 eV and below 3.41 eV", "formation_energy_in_r2scan_ev": 2.55, "correction_included_in_hse06_ev": -0.04, "bonds_of_the_added_Ta": "O at 1.84, O at 1.92, O at 1.95, O at 1.98, O at 2.09, O at 2.12 Å", "atoms_with_most_spin": [{"atom": "W96", "spin": 0.49, "from_the_added_atom_angstrom": 8.2, "bonds": "O at 1.80, O at 1.92, O at 1.94, O at 1.96, O at 1.98, O at 2.00 Å"}, {"atom": "W90", "spin": 0.12, "from_the_added_atom_angstrom": 7.6, "bonds": "O at 1.68, O at 1.87, O at 1.91, O at 1.96, O at 1.99, O at 2.31 Å"}, {"atom": "W106", "spin": 0.11, "from_the_added_atom_angstrom": 7.8, "bonds": "O at 1.78, O at 1.81, O at 1.82, O at 1.95, O at 2.06, O at 2.10 Å"}], "other_minima": [{"uncorrected_energy_over_this_in_hse06_ev": 0.1, "unpaired_electrons": 1}], "unpaired_electrons_tried_in_either_method": [1], "starts": {"HSE06": 3, "r²SCAN": 8}, "largest_force_ev_per_angstrom": 0.044, "relaxed_positions_of_atoms_that_moved_over_0.15_angstrom": {"O3": [3.16, 4.29, 7.26], "O4": [10.61, 8.28, 12.89], "O12": [3.25, 1.09, 6.14], "O13": [3.77, 5.61, 9.6], "O14": [5.68, 3.68, 13.96], "O15": [8.15, 7.14, 8.35], "O16": [6.87, 5.37, 4.34], "O17": [5.07, 8.53, 4.89], "O19": [-0.26, 6.76, 6.1], "O21": [6.31, 6.01, 10.13], "O22": [7.78, 1.01, 1.93], "O24": [0.7, 9.69, 10.34], "O25": [-3.46, 6.67, 9.49], "O26": [5.97, 7.37, 2.54], "O27": [7.32, 4.68, 7.97], "O29": [2.86, 1.37, 2.77], "O35": [-1.33, 6.6, 11.55], "O40": [10.28, -0.19, 13.99], "O41": [7.02, 9.11, 6.91], "O43": [6.22, 10.58, 12.65], "O44": [9.76, 5.71, 13.13], "O50": [-0.95, 8.18, 9.06], "O51": [8.45, 9.06, 11.36], "O52": [9.72, 8.61, 6.45], "O53": [9.56, 0.94, 11.66], "O55": [5.24, 7.91, 8.83], "O56": [6.08, 6.76, 6.44], "O59": [8.0, 7.74, 13.75], "O61": [8.05, 2.96, 13.04], "O63": [0.81, 3.48, 8.34], "O64": [4.21, 2.74, 0.71], "O65": [1.5, 6.12, 8.09], "O66": [1.78, 1.83, 0.16], "O67": [0.22, -0.52, 9.08], "O68": [4.59, 2.23, 11.65], "O70": [-0.63, 0.89, 12.15], "O71": [8.66, 5.95, 6.13], "O73": [8.86, 6.55, 10.85], "O76": [7.71, 7.87, 4.63], "O77": [8.11, 3.26, 5.68], "O78": [8.11, 4.04, 10.42], "O79": [5.39, 4.07, 6.02], "O80": [12.27, 3.88, 8.39], "O81": [4.72, 10.18, 7.56], "W83": [8.59, 2.62, 11.48], "W84": [4.69, 2.42, 13.5], "W85": [8.23, 7.84, 6.51], "W86": [-2.24, 6.13, 13.3], "W87": [11.65, 5.26, 9.14], "W89": [1.36, 7.1, 6.44], "W90": [6.89, 0.29, 0.71], "W92": [4.56, 7.06, 10.19], "W93": [9.12, 7.56, 12.48], "W94": [9.28, -0.56, 12.69], "W96": [3.37, 1.04, 1.08], "W98": [6.09, 7.09, 4.19], "W99": [7.32, 4.69, 6.06], "W101": [2.08, 4.48, 8.77], "W102": [7.92, 5.7, 9.46]}}, {"charge": "−3", "unpaired_electrons": 2, "carriers": "some trapped elsewhere in the film", "lowest_of_the_charges_tried_at_fermi_levels": "above 3.41 eV", "formation_energy_in_r2scan_ev": 5.32, "correction_included_in_hse06_ev": -0.04, "bonds_of_the_added_Ta": "O at 1.84, O at 1.93, O at 1.96, O at 1.98, O at 2.09, O at 2.12 Å", "atoms_with_most_spin": [{"atom": "W101", "spin": 0.61, "from_the_added_atom_angstrom": 5.3, "bonds": "O at 1.67, O at 1.95, O at 1.98, O at 1.99, O at 2.06, O at 2.21 Å"}, {"atom": "W96", "spin": 0.47, "from_the_added_atom_angstrom": 8.2, "bonds": "O at 1.79, O at 1.92, O at 1.94, O at 1.96, O at 1.96, O at 2.00 Å"}, {"atom": "W106", "spin": 0.13, "from_the_added_atom_angstrom": 7.8, "bonds": "O at 1.78, O at 1.83, O at 1.83, O at 1.96, O at 2.04, O at 2.08 Å"}, {"atom": "W90", "spin": 0.12, "from_the_added_atom_angstrom": 7.6, "bonds": "O at 1.68, O at 1.86, O at 1.91, O at 1.96, O at 1.99, O at 2.30 Å"}], "other_minima": [{"uncorrected_energy_over_this_in_hse06_ev": 0.09, "unpaired_electrons": 2}, {"uncorrected_energy_over_this_in_hse06_ev": 0.22, "unpaired_electrons": 0}], "unpaired_electrons_tried_in_either_method": [0, 2], "starts": {"HSE06": 6, "r²SCAN": 12}, "largest_force_ev_per_angstrom": 0.019, "relaxed_positions_of_atoms_that_moved_over_0.15_angstrom": {"O3": [3.22, 4.32, 7.2], "O4": [10.6, 8.28, 12.83], "O10": [-0.7, 13.12, 4.26], "O11": [12.04, 4.5, -0.23], "O12": [3.17, 1.11, 6.16], "O13": [3.73, 5.61, 9.61], "O14": [5.67, 3.67, 13.98], "O15": [8.12, 7.16, 8.34], "O16": [6.92, 5.43, 4.29], "O17": [5.08, 8.58, 4.89], "O19": [-0.26, 6.79, 6.03], "O20": [3.23, 6.17, 12.29], "O21": [6.29, 6.0, 10.1], "O22": [7.78, 1.01, 1.9], "O24": [0.71, 9.67, 10.33], "O25": [-3.47, 6.7, 9.46], "O26": [5.95, 7.44, 2.52], "O27": [7.33, 4.69, 7.93], "O29": [2.87, 1.38, 2.77], "O35": [-1.36, 6.65, 11.55], "O40": [10.25, -0.2, 13.96], "O41": [7.01, 9.14, 6.92], "O42": [3.29, 7.78, 6.82], "O43": [6.21, 10.58, 12.62], "O44": [9.73, 5.72, 13.12], "O48": [0.56, 10.73, 3.48], "O50": [-0.95, 8.18, 9.05], "O51": [8.43, 9.07, 11.31], "O52": [9.71, 8.64, 6.42], "O53": [9.57, 0.97, 11.65], "O56": [6.08, 6.79, 6.43], "O59": [7.98, 7.76, 13.7], "O61": [8.05, 3.01, 13.03], "O63": [0.77, 3.46, 8.32], "O64": [4.2, 2.73, 0.71], "O65": [1.49, 6.14, 8.01], "O66": [1.77, 1.81, 0.17], "O67": [0.22, -0.52, 9.04], "O68": [4.59, 2.24, 11.65], "O70": [-0.63, 0.88, 12.15], "O71": [8.65, 5.99, 6.12], "O73": [8.83, 6.55, 10.83], "O76": [7.68, 7.92, 4.63], "O77": [8.13, 3.3, 5.61], "O78": [8.12, 4.04, 10.38], "O79": [5.43, 4.11, 5.95], "O80": [12.26, 3.88, 8.41], "O81": [4.71, 10.2, 7.57], "W83": [8.59, 2.65, 11.48], "W84": [4.67, 2.42, 13.5], "W85": [8.21, 7.87, 6.47], "W86": [-2.25, 6.16, 13.31], "W87": [11.64, 5.27, 9.14], "W89": [1.36, 7.07, 6.45], "W90": [6.87, 0.28, 0.69], "W92": [4.54, 7.05, 10.19], "W93": [9.1, 7.57, 12.43], "W94": [9.25, -0.55, 12.65], "W96": [3.36, 1.02, 1.08], "W98": [6.04, 7.13, 4.17], "W99": [7.31, 4.71, 6.0], "W101": [2.07, 4.41, 8.77], "W102": [7.9, 5.71, 9.4]}}]}